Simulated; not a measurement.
{"step": "Si2H6* → 2 SiH3*", "covered_by": "N(CH3)2*, 5 in the cell, or 4.0 a nm²", "face": "tetragonal WSi₂(112)", "about": "Part of a network of reactions for the thermal atomic layer deposition of WSi2 on itself. The slab was cut from the crystal at rev-vdW-DF2's lattice (a = 3.226, c = 7.858 Å), and is 8.4 Å thick, with its lowest 57% of atoms held and Si outermost. In rev-vdW-DF2 it had the lowest surface energy of 19 endings of 9 low-index faces that aren't polar, each in its smallest cell, at chemical potentials midway between those of the film's equilibria with its two neighbouring solids. In rev-vdW-DF2's tests of this slab with Cl, CO and an adatom, a finer k-mesh than the energies' moved an energy of adsorption by up to 0.005 eV (0.3%), a wider cell (where the site was the same) by 0.04 eV (2.4%), and more held layers by 0.09 eV (5.5%), where the percentages are of those energies' mean size. Its outer atoms shift off their symmetric places, in patterns that lie within 0.02 eV a cell of one another. The film is taken to be this form of the crystal, though it may grow in another, or be amorphous.", "method": "Plane-wave PAW DFT in our DFT code. rev-vdW-DF2 made the structures and vibrations, from starts that learned potentials proposed, and r²SCAN+rVV10, optB88-vdW and RPBE are single points on those structures. optB88-vdW is close kin to rev-vdW-DF2, so their agreement shows little. RPBE has no dispersion, so it binds large fragments too weakly, to the slab and to each other. A star marks what is adsorbed. Energies are electronic, with no zero-point energy unless they say so. PET-MAD ran with D3 dispersion. The slab is W24Si60, with its lowest 48 atoms held, in a cell of 1.24 nm² by 30 Å, with a dipole correction. Its k-mesh is 2×2 shifted for structures and 3×3 for energies, which are extrapolated from a Gaussian smearing of 0.2 eV. Each energy had a search for lower electronic states. rev-vdW-DF2's also tested for a magnet, and the other methods have spin only where it found one. In a bond or a structure the slab's atoms are marked (s) and the layer's (l), and z is from the slab's highest atom under the layer alone. Atoms count as bonded within 1.22 times the sum of their covalent radii plus 0.1 Å, and hollows of different stacking aren't told apart. Wavenumbers are with the slab held still, so by the reduced mass the stretch of a bond to one of its atoms is too low, by up to about half where that atom is much the lighter. The layer is held still too, so the stretch of a heavy atom's bond to one of its light atoms can be several times too low. The layer's copies are spectators, and whatever the equation names is added to them. Every structure has that same count, which stay whole on the slab but are arranged anew, and its energy is taken against the layer alone, as its own search arranged it, which needn't be the lowest way. What is added can squeeze the spectators into the rest of a small cell, which can cost more than on a wide face at this coverage. Only a metal atom that is added, bare or in a complex, may bond to spectators, and not if one of its ligands is their like. Any other bond to one counts as another species, and so as another step. Whether such a layer would form, or last at a process's temperature, isn't tested here. Each reactant and product is at its lowest found, in a cell of its own with the whole layer. But Si2H6* was sought by landing the free molecule, so a lower form may lie behind a barrier. A path may pass through such a form, and the values still count from the given one.", "the_layer_alone_in_rev-vdW-DF2": {"copies_by_their_bonds": {"N to 1 Si": 5}}, "search": "The learned potential PET-MAD began 18 scans and 40 guesses with the bonds half made, tried tops in 112 further arrangements of the spectators, and refined the lowest. DFT tried 2 of its lowest paths, and a lower one may exist. Moves between sites, of the spectators too, are taken to be faster than the step.", "known_errors": ["Against 15 barriers of small molecules on Ru, Rh, Ir and NiAl, derived from measurements (three are those of functionals that match molecular beams, one of them RPBE), the mean absolute error was 0.41 eV (46% of the mean size) in rev-vdW-DF2, 0.50 (55%) in r²SCAN+rVV10, 0.35 (39%) in optB88-vdW and 0.16 (18%) in RPBE. On average rev-vdW-DF2 put the 7 from the gas 0.56 eV (77%) too low, the 5 splittings on the surface 0.29 eV (31%) too low and the 3 recombinations 0.28 eV (22%) too high. In rev-vdW-DF2, 29 differences between them of over 0.2 eV (0.87 on average) were 58% off, and 86% had the right sign. So rev-vdW-DF2 missed our pass mark (0.2 eV and 25%, with differences under 50% off and 85% right in sign). RPBE met it. Trends between faces are barely tested. No measured case had a halogen, a precursor or a large ligand, or was on Mo or a silicide.", "That check is of clean faces. Among spectators only two values were checked, water's binding among O on Ru and CO's barrier to burning among O on Rh (with 0.44 of a layer, against the measured 0.5), and the mean absolute error was 0.18 eV (20% of the mean size) in rev-vdW-DF2, 0.33 (37%) in r²SCAN+rVV10, 0.18 (21%) in optB88-vdW and 0.27 (30%) in RPBE. These are too few for a pass.", "A lower arrangement may exist. A fragment that is no step's reactant has seldom had such a start.", "Of 161 random states and tops on covered faces, a search twice as long from another seed found one lower by over 0.1 eV for 29 (18%), by 1.12 eV at most, and only a higher one for 25. It found one for 1 of the 2 that had none.", "In 14 random cases with no spin in the narrower cells, VASP's r²SCAN+rVV10 gave the saddles' heights over their two ends within 0.008 eV of this program's on average (1.0% of their mean size), and 0.04 eV at worst."], "outcome": "The top is a saddle that was converged on DFT's forces, with a negative curvature along its mode. DFT relaxations from its two sides gave the structures before and after it. Those could stop at 0.05 eV/Å, so either may be a shelf and no true minimum. It's the highest point of a path of several stages, not all of which DFT followed. The reactants are still whole on both sides of this saddle, so it only changes how they're bound. ", "top_above_the_reactants_eV": {"covered": {"rev-vdW-DF2": 1.2, "r²SCAN+rVV10": 1.12, "optB88-vdW": 1.32, "RPBE": 2.33, "range": "1.21 eV, 81% of their mean size (0.20 eV without RPBE)"}, "clean": {"rev-vdW-DF2": 0.55, "r²SCAN+rVV10": 0.49, "optB88-vdW": 0.66, "RPBE": 0.73}}, "top_above_the_free_molecule_eV": {"covered": {"rev-vdW-DF2": 0.86, "r²SCAN+rVV10": 0.76, "optB88-vdW": 0.86, "RPBE": 2.56, "range": "1.80 eV, 143% of their mean size (0.10 eV without RPBE)", "signs": "agree"}, "clean": {"rev-vdW-DF2": 0.16, "r²SCAN+rVV10": 0.11, "optB88-vdW": 0.19, "RPBE": 0.94}}, "top_above_the_products_eV": {"covered": {"rev-vdW-DF2": 1.81, "r²SCAN+rVV10": 1.86, "optB88-vdW": 1.93, "RPBE": 1.92, "range": "0.12 eV, 6% of their mean size (0.12 eV without RPBE)"}, "clean": {"rev-vdW-DF2": 1.93, "r²SCAN+rVV10": 2.04, "optB88-vdW": 2.01, "RPBE": 2.16}}, "reaction_energy_eV": {"covered": {"rev-vdW-DF2": -0.61, "r²SCAN+rVV10": -0.75, "optB88-vdW": -0.61, "RPBE": 0.41, "range": "1.16 eV, 195% of their mean size (0.14 eV without RPBE)", "signs": "differ, but only by RPBE's"}, "clean": {"rev-vdW-DF2": -1.38, "r²SCAN+rVV10": -1.55, "optB88-vdW": -1.35, "RPBE": -1.43}}, "rise_of_the_top_from_the_clean_face_eV": {"rev-vdW-DF2": 0.7, "r²SCAN+rVV10": 0.65, "optB88-vdW": 0.66, "RPBE": 1.62, "range": "0.97 eV, 107% of their mean size (0.05 eV without RPBE)", "signs": "agree"}, "rates": {"about": "By transition-state theory, at kT/h over the highest in free energy of the top and the two sides, with no tunnelling, diffusion or count of equivalent paths. Where two fragments meet, a constant is per site, and is to be multiplied by both coverages. The adsorbate's atoms vibrate harmonically on a rigid slab, with imaginary modes and those under 50 cm⁻¹ raised to that, which understates the entropy of what is loosely bound. They leave out the layer's own vibrations and the entropy of its arrangements.", "°C": [200, 300, 400], "forward": {"rev-vdW-DF2_zero_point_change_to_the_top_eV": 0.02, "rev-vdW-DF2_prefactor_over_the_top_at_300_°C_per_s": "3.3e+10", "log10_rate_constant_per_s": {"rev-vdW-DF2": [-2.4, -0.2, 1.3], "r²SCAN+rVV10": [-1.5, 0.5, 2.0], "optB88-vdW": [-3.7, -1.2, 0.5], "RPBE": [-14.5, -10.2, -7.1], "range": [13.0, 10.7, 9.1], "range_without_RPBE": [2.2, 1.7, 1.5]}}, "backward": {"rev-vdW-DF2_zero_point_change_to_the_top_eV": 0.0, "rev-vdW-DF2_prefactor_over_the_top_at_300_°C_per_s": "1.8e+12", "log10_rate_constant_per_s": {"rev-vdW-DF2": [-7.0, -3.6, -1.3], "r²SCAN+rVV10": [-7.6, -4.1, -1.7], "optB88-vdW": [-8.3, -4.7, -2.2], "RPBE": [-8.2, -4.6, -2.1], "range": [1.3, 1.1, 0.9], "range_without_RPBE": [1.3, 1.1, 0.9]}}, "from_the_gas": {"about": "Of an ideal gas that is trapped at every collision, and then either leaves or takes this step, on 15 sites a nm². It assumes a free way to where the path begins, which may be a ready hole in the layer, so the real chance may be orders of magnitude lower.", "collisions_per_site_and_s_at_10_Pa": [10000.0, 9300.0, 8600.0], "log10_chance_per_collision_if_the_way_in_is_free": {"rev-vdW-DF2": [-14.7, -12.9, -11.6], "r²SCAN+rVV10": [-13.6, -12.0, -10.8], "optB88-vdW": [-14.6, -12.8, -11.5], "RPBE": [-32.7, -27.8, -24.3], "range": [19.1, 15.8, 13.5], "range_without_RPBE": [1.1, 0.9, 0.8]}}}, "in_rev-vdW-DF2": {"apart": {"Si2H6*": "it lies clear of the slab", "SiH3*": "Si to 1 Si"}, "along_the_path": {"before": {"eV_against_the_top_on_the_structures_mesh": -1.13, "parting_Si1–Si5_Å": 2.35, "bonded": "it lies clear of the slab"}, "top": {"eV_against_the_top_on_the_structures_mesh": 0.0, "parting_Si1–Si5_Å": 2.54, "bonded": "Si to 1 Si (×2)"}, "after": {"eV_against_the_top_on_the_structures_mesh": -0.24, "parting_Si1–Si5_Å": 2.89, "bonded": "Si to 1 Si (×2)"}}, "at_the_top": {"bonds_to_the_slab_Å": {"Si1–Si(s)": [2.64], "Si5–Si(s)": [2.73]}, "own_bonds_Å": {"Si1–H2": 1.52, "Si1–H3": 1.49, "Si1–H4": 1.51, "Si1–Si5": 2.54, "Si5–H6": 1.48, "Si5–H7": 1.49, "Si5–H8": 1.5}, "bader_charge_e": -0.05, "bader_charges_e": {"Si1": 1.88, "H2": -0.64, "H3": -0.64, "H4": -0.62, "Si5": 1.89, "H6": -0.64, "H7": -0.65, "H8": -0.63}, "work_function_eV": {"the_layer_alone": 3.69, "with_it": 3.79}, "wavenumbers_cm-1": "153i 106 127 138 184 279 338 384 455 461 554 581 780 816 860 912 948 965 1999 2012 2101 2162 2172 2211", "to_the_nearest_spectators_Å": ["H3–H(l) 2.10", "Si5–H(l) 2.62", "Si1–H(l) 2.81"], "structure_Å": "Si1 0.00 0.00 1.93; H2 0.77 0.25 3.22; H3 -1.39 -0.27 2.39; H4 0.23 1.28 1.17; Si5 1.16 -2.16 2.57; H6 2.46 -1.70 3.11; H7 1.33 -3.58 2.14; H8 0.18 -2.18 3.70; Si(s) 0.95 -1.46 -0.05; H(l) -3.30 -0.92 1.83; H(l) -0.56 -4.08 2.06; H(l) 2.79 0.33 1.87"}}, "notes": ["In RPBE the reactant lies above the free molecule at this structure, so barriers and rates from that state mean little there."], "doubts": ["Some of these results are doubtful; see the notes after them."], "notes_on_the_results": {"doubts": ["In rev-vdW-DF2 2 of 3 starts of SiH3* on the clean face didn't stay as they were. The lowest of those became SiH2* + H*, 0.44 eV below the given state, which may be short-lived."]}, "run_times": ["a search for a fragment's layers with the learned potential PET-MAD (165 atoms): 5,395 s on 16 vCPUs (AMD EPYC).", "anneals by molecular dynamics, and relaxations with a learned potential, and not DFT (129 atoms): 86 s on one shared H100.", "relaxations with a learned potential, and not DFT (129 atoms): 1 s on one shared H100.", "rev-vdW-DF2 relaxation of a slab in our DFT code, 5 runs (129 atoms): 134 to 1,098 s each on 16 vCPUs (AMD EPYC, Intel Xeon).", "rev-vdW-DF2 single point on a slab in our DFT code, with a search for lower electronic states, 4 runs (129 to 137 atoms): 27 to 316 s each on 16 vCPUs (AMD EPYC).", "a search for a fragment's poses with the learned potential PET-MAD (92 atoms): 310 s on 16 vCPUs (AMD EPYC).", "a search for a step's saddles with the learned potential PET-MAD, 2 runs (92 to 137 atoms): 1,187 to 3,678 s each on 16 vCPUs (AMD EPYC, Intel Xeon).", "a search for a fragment's poses among spectators with the learned potential PET-MAD (137 atoms): 617 s on 16 vCPUs (AMD EPYC).", "rev-vdW-DF2 search for a saddle and its ends in our DFT code, with the learned potential PET-MAD choosing the steps (137 atoms): 2,994 s on 16 vCPUs (AMD EPYC).", "r²SCAN+rVV10 single point on a slab in our DFT code, with a search for lower electronic states, 2 runs (129 to 137 atoms): 130 to 372 s each on 16 vCPUs (AMD EPYC, Intel Xeon).", "optB88-vdW single point on a slab in our DFT code, with a search for lower electronic states, 2 runs (129 to 137 atoms): 58 to 93 s each on 16 vCPUs (AMD EPYC).", "RPBE single point on a slab in our DFT code, with a search for lower electronic states, 2 runs (129 to 137 atoms): 61 s each on 16 vCPUs (AMD EPYC, Intel Xeon).", "rev-vdW-DF2 force constants of an adsorbate by finite differences in our DFT code, 2 runs (137 atoms): 307 to 364 s each on 16 vCPUs (AMD EPYC)."]}